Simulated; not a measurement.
{"formula": "Y2H2BrCl3", "space_group": "P3m1", "property": "Bader charges", "method": {"name": "r²SCAN+rVV10, with Bader's analysis of the density", "program": "our DFT code", "known_error": "In our tests on over 100 crystals, our DFT code's and VASP's mean charges of an element differed by 0.01 e in the median, and by about 0.3 e at most, in perchlorates, where our DFT code's match a calculation with all the electrons."}, "notes": ["A Bader charge is not an oxidation state: in a salt it's usually smaller, and in an alloy it also counts how the atoms share the space.", "Our own script averages the atoms' charges, and gives any maximum of the density on a bond between two like atoms of a non-metal or metalloid to those atoms.", "The remaining notes are on the crystal's structure and ground state.", "The gap of a halide in r²SCAN+rVV10 is typically 25 to 35% too narrow, by our tests."], "values": {"mean_charges_e": {"Y": 2.06, "H": -0.63, "Br": -0.67, "Cl": -0.73}, "mean_basin_volumes_Å3": {"Y": 13.4, "H": 7.3, "Br": 32.6, "Cl": 28.9}}, "structure": {"cell": {"a": 3.751, "c": 13.212}, "sites": [["Y", "1a", 0, 0, 0], ["Y", "1a", 0, 0, 0.4877], ["H", "1b", "1/3", "2/3", 0.4878], ["H", "1c", "2/3", "1/3", 0.9984], ["Br", "1b", "1/3", "2/3", 0.8534], ["Cl", "1b", "1/3", "2/3", 0.1314], ["Cl", "1c", "2/3", "1/3", 0.3557], ["Cl", "1c", "2/3", "1/3", 0.6198]], "relaxed_in": "r²SCAN+rVV10", "starting_structure": "a calculated one from the Open Quantum Materials Database"}, "ground_state": {"method": "r²SCAN+rVV10", "program": "our DFT code", "energy_above_hull_meV_per_atom": 1, "magnetic_order": "none"}, "run_times": {"this_property": ["Our DFT code, r²SCAN+rVV10 single point with Bader charges (8 atoms, 300 k-points): 7 s on 4 vCPUs (AMD EPYC)."]}}